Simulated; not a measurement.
{"formula": "RbH", "space_group": "Fm-3m", "property": "relaxed structure and ground state", "method": {"name": "B3LYP", "program": "dft", "in_general": "The crystal is relaxed with density functional theory in a plane-wave PAW code, using B3LYP, a hybrid functional that was fitted to molecules, with a fifth of exact exchange, with spin. DFT starts from a learned potential's guess (PET-MAD or PET-OMat) where that lies near the starting structure, and from the starting structure too where the guess goes far. A few collinear magnetic orders are tried wherever a moment survives, and the relaxation keeps the starting symmetry unless such an order lowers it. All this is at 0 K, for perfectly ordered crystals, without zero-point energy, spin–orbit coupling, a Hubbard U or long-range dispersion forces. Here r²SCAN relaxes each crystal first and searches its magnetic orders. B3LYP then relaxes it again on a coarser k-mesh, and its energy is corrected to the usual mesh by the change that r²SCAN shows between the two. In HSE06, where we tested it, that leaves an error of about 2 meV per atom in an insulator, and up to 20 in a metal. Where both functionals give a crystal no moments and a gap of over 0.15 eV, and r²SCAN shows that the coarser mesh displaces its structure, that is corrected in the same way."}, "values": {"volume_Å3_per_atom": 28.18, "density_g_per_cm3": 2.55, "formation_energy_eV_per_atom": -0.262, "band_gap_eV": 4.4, "least_direct_gap_eV": 4.4, "magnetic_order": "none"}, "structure": {"cell": {"a": 6.086}, "sites": [["Rb", "4a", 0, 0, 0], ["H", "4b", 0.5, 0.5, 0.5]], "relaxed_in": "B3LYP", "starting_structure": "a measured one, of the deuterated compound, from the Crystallography Open Database", "before_relaxation": {"space_group": "Fm-3m", "cell": {"a": 6.026}, "sites": [["Rb", "4a", 0, 0, 0], ["H", "4b", 0.5, 0.5, 0.5]]}}, "measured": ["Measured at 298 K: a = 6.026 Å (Fahlquist et al., Journal of the American Chemical Society, 2011; COD 4106785). That crystal had deuterium in place of hydrogen. The relaxed volume is 3.0% larger."], "notes_on_the_results": {"notes": ["Relaxed RbH: space group Fm-3m, 2 atoms in the primitive cell, 28.18 Å³ per atom, 2.55 g/cm³", "Neighbours: Rb has 6 H at 3.04 Å [RbH₆ octahedron]. H has 6 Rb at 3.04 Å.", "Formation energy: −0.262 eV per atom, from bcc Rb (space group Im-3m) and H₂ molecules.", "Magnetism: no moments.", "r²SCAN had relaxed the crystal to 27.06 Å³ per atom.", "Band gap (B3LYP): 4.40 eV, direct, at L. On this structure r²SCAN's gap is 3.34 eV, and direct."]}, "run_times": {"this_calculation": ["r²SCAN single point, 3 runs (2 atoms): from 2 s (6×6×6 k-mesh, spin-polarised) to 2 s (4×4×4 k-mesh) on 4 vCPUs (AMD EPYC), summing to 6 s.", "r²SCAN relaxation, 2 runs (2 atoms): 3 s (6×6×6 k-mesh, 5 steps) and 9 s (9×9×9 k-mesh, 2 steps) on 4 vCPUs (AMD EPYC).", "B3LYP relaxation (2 atoms, 4×4×4 k-mesh, 5 steps): 5 s on 16 vCPUs (AMD EPYC).", "r²SCAN single point with band energies, 2 runs (2 atoms, 6×6×6 k-mesh): 2 s (bands at 47 k-points) and 2 s (bands at 3 k-points) on 4 vCPUs (AMD EPYC).", "B3LYP single point with band energies (2 atoms, 5×5×5 k-mesh, bands at 1 k-point): 4 s on 16 vCPUs (AMD EPYC).", "Together these used 3.9 vCPU-minutes."]}}